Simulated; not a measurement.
{"step": "SiHCH3* → CH3* + SiH*", "face": "Co(0001)", "about": "Part of a network of reactions for the thermal atomic layer deposition of Co on itself. The slab was cut from the crystal at rev-vdW-DF2's lattice (a = 2.478, c = 4.003 Å), and is 6.0 Å thick, with its lowest 50% of atoms held. It's a magnet in rev-vdW-DF2, with up to 1.7 μB on an atom, and the learned potentials that proposed its structures take no spin. In rev-vdW-DF2's tests of this slab with Cl, CO and an adatom, a finer k-mesh than the energies' moved an energy of adsorption by up to 0.02 eV (1.2%), a wider cell (where the site was the same) by 0.01 eV (0.7%), and more held layers by 0.02 eV (0.9%), where the percentages are of those energies' mean size. r²SCAN+rVV10 makes the clean slab a stronger magnet than rev-vdW-DF2 does (1.80 μB an atom against 1.67), and can stand apart on it: counted from CH₄ and H₂, it puts a C atom 0.67 eV higher, against at most 0.13 on the pure metals without spin.", "method": "Plane-wave PAW DFT in our DFT code. rev-vdW-DF2 made the structures and vibrations, from starts that learned potentials proposed, and r²SCAN+rVV10, optB88-vdW and RPBE are single points on those structures. optB88-vdW is close kin to rev-vdW-DF2, so their agreement shows little, and RPBE has no dispersion, so it binds large fragments too weakly. A star marks what is adsorbed. Each fragment is alone in its cell on a clean face, where a film that grows is crowded and rough. Energies are electronic, with no zero-point energy unless they say so. The slab is Co64, with its lowest 32 atoms held, in a cell of 0.85 nm² by 22.5 Å, with a dipole correction. Its k-mesh is 2×2 shifted for structures and 3×3 shifted for energies, which are extrapolated from a Gaussian smearing of 0.2 eV. Each energy had a search for lower electronic states. rev-vdW-DF2's also tested for a magnet, and the other methods have spin only where it found one. Wavenumbers are with the slab held still, so by the reduced mass the stretch of a bond to one of its atoms is too low, by up to about half where that atom is much the lighter. Reactants and products are each at their lowest found, and apart, from runs that aren't among those timed here. Atoms count as bonded within 1.22 times the sum of their covalent radii plus 0.1 Å, and hollows of different stacking aren't told apart.", "search": "The learned potential PET-MAD began 18 scans and 40 guesses with the bonds half made, and refined the lowest, which it also tried at 24 other places. Another learned potential climbed from 32 copies of the lowest tops. DFT tried 3 of the lowest paths, and a lower one may exist. Moves between sites and conformers are taken to be faster than the step. One calculator jumped between all these structures, which is the likely cause of any warning on its trajectory's energy.", "known_errors": ["Against 15 barriers of small molecules on Ru, Rh, Ir and NiAl, derived from measurements (three are those of functionals that match molecular beams, one of them RPBE), the mean absolute error was 0.41 eV (46% of the mean size) in rev-vdW-DF2, 0.50 (55%) in r²SCAN+rVV10, 0.35 (39%) in optB88-vdW and 0.16 (18%) in RPBE. On average rev-vdW-DF2 put the 7 from the gas 0.56 eV (77%) too low, the 5 splittings on the surface 0.29 eV (31%) too low and the 3 recombinations 0.28 eV (22%) too high. In rev-vdW-DF2, 29 differences between them of over 0.2 eV (0.87 on average) were 58% off, and 86% had the right sign. So rev-vdW-DF2 missed our pass mark (0.2 eV and 25%, with differences under 50% off and 85% right in sign). RPBE met it. Trends between faces are barely tested. No measured case had a halogen, a precursor or a large ligand, or was on Mo or a silicide.", "A random 162 steps were searched again on PET-MAD alone, about three times as hard and from another seed. In rev-vdW-DF2 its top was over 0.1 eV lower (about 14% of a typical barrier) in 24, and that much higher in 11. Only 10 of the lower ones were converged saddles that lead to the products, and those were at most 0.5 eV lower.", "As a test of the program alone, VASP made r²SCAN+rVV10 single points on the same structures for 1099 steps of smaller fragments without spin. Its barriers differed from our DFT code's by a mean 0.004 eV (0.6% of their mean size), and by at most 0.03."], "outcome": "The top is a saddle that was converged on DFT's forces, with a negative curvature along its mode. DFT relaxations from its two sides gave the structures before and after it. Those could stop at 0.05 eV/Å, so either may be a shelf and no true minimum.", "top_above_the_reactants_eV": {"rev-vdW-DF2": 1.11, "r²SCAN+rVV10": 1.13, "optB88-vdW": 1.09, "RPBE": 1.31, "range": "0.22 eV, 19% of their mean size (0.04 eV without RPBE)"}, "reaction_energy_eV": {"rev-vdW-DF2": 0.47, "r²SCAN+rVV10": 0.47, "optB88-vdW": 0.5, "RPBE": 0.77, "range": "0.30 eV, 54% of their mean size (0.03 eV without RPBE)", "signs": "agree"}, "rates": {"about": "By transition-state theory, at kT/h over the highest in free energy of the top and the two sides, with no tunnelling, diffusion or count of equivalent paths. Where two fragments meet, a constant is per site, and is to be multiplied by both coverages. The adsorbate's atoms vibrate harmonically on a rigid slab, with imaginary modes and those under 50 cm⁻¹ raised to that, which understates the entropy of what is loosely bound.", "°C": [200, 300, 400], "forward": {"rev-vdW-DF2_zero_point_change_to_the_top_eV": -0.01, "rev-vdW-DF2_prefactor_over_the_top_at_300_°C_per_s": "1.2e+12", "log10_rate_constant_per_s": {"rev-vdW-DF2": [0.3, 2.4, 3.8], "r²SCAN+rVV10": [0.1, 2.2, 3.7], "optB88-vdW": [0.5, 2.5, 3.9], "RPBE": [-1.9, 0.6, 2.3], "range": [2.4, 1.9, 1.6], "range_without_RPBE": [0.4, 0.3, 0.2]}}, "backward": {"rev-vdW-DF2_zero_point_change_to_the_top_eV": 0.03, "rev-vdW-DF2_prefactor_over_the_top_at_300_°C_per_s": "9.7e+12", "log10_rate_constant_per_s": {"rev-vdW-DF2": [5.8, 7.1, 7.9], "r²SCAN+rVV10": [5.7, 7.0, 7.9], "optB88-vdW": [6.3, 7.5, 8.3], "RPBE": [6.8, 7.9, 8.7], "range": [1.1, 0.9, 0.8], "range_without_RPBE": [0.6, 0.5, 0.4]}}}, "in_rev-vdW-DF2": {"apart": {"SiHCH3*": "Si to 3 Co; H to 1 Co", "CH3*": "C to 3 Co", "SiH*": "Si to 3 Co"}, "along_the_path": {"before": {"eV_against_the_top_on_the_structures_mesh": -1.06, "parting_C1–Si5_Å": 1.87, "bonded": "Si to 3 Co; H to 1 Co"}, "top": {"eV_against_the_top_on_the_structures_mesh": 0.0, "parting_C1–Si5_Å": 2.29, "bonded": "C to 1 Co; Si to 3 Co"}, "after": {"eV_against_the_top_on_the_structures_mesh": -0.56, "parting_C1–Si5_Å": 4.36, "bonded": "C to 3 Co; Si to 3 Co"}}, "at_the_top": {"bonds_to_the_slab_Å": {"C1–Co(s)": [2.14], "Si5–Co(s)": [2.22, 2.22, 2.23]}, "own_bonds_Å": {"C1–H2": 1.12, "C1–H3": 1.1, "C1–H4": 1.1, "C1–Si5": 2.29, "Si5–H6": 1.5}, "bader_charge_e": 0.21, "bader_charges_e": {"C1": -0.4, "H2": 0.0, "H3": 0.02, "H4": 0.03, "Si5": 1.18, "H6": -0.62}, "work_function_eV": {"clean": 5.21, "with_it": 4.68}, "d_band_centre_of_the_bonded_atoms_when_clean_eV": -1.39, "moment_of_the_cell_μB": {"clean": 106.89, "with_it": 104.92}, "largest_move_of_a_slab_atom_Å": 0.18, "wavenumbers_cm-1": "206i 100 165 177 189 349 377 447 582 699 715 1197 1345 1377 2113 2708 2928 2997", "structure_Å": "C1 0.00 0.00 2.19; H2 1.06 -0.28 1.96; H3 0.11 0.89 2.84; H4 -0.39 -0.84 2.79; Si5 -2.04 0.90 1.68; H6 -2.31 0.97 3.15; Co(s) -0.64 0.08 0.16; Co(s) -3.24 0.06 -0.01; Co(s) -1.94 2.34 -0.01"}}, "run_times": ["a search for a fragment's poses with the learned potential PET-MAD (70 atoms): 146 s on 16 vCPUs (AMD EPYC).", "a search for a step's saddles with the learned potential PET-MAD (70 atoms): 904 s on 16 vCPUs (AMD EPYC).", "rev-vdW-DF2 search for a saddle and its ends in our DFT code, with the learned potential PET-MAD choosing the steps, 2 runs (70 atoms): 1,009 to 2,945 s each on 16 vCPUs (AMD EPYC, Intel Xeon).", "rev-vdW-DF2 relaxation of a slab in our DFT code (64 atoms): 82 s on 16 vCPUs (Intel Xeon).", "rev-vdW-DF2 single point on a slab in our DFT code, with a search for lower electronic states, 3 runs (64 to 70 atoms): 138 to 297 s each on 16 vCPUs (Intel Xeon).", "r²SCAN+rVV10 single point on a slab in our DFT code, with a search for lower electronic states, 2 runs (64 to 70 atoms): 241 to 582 s each on 16 vCPUs (AMD EPYC, Intel Xeon).", "optB88-vdW single point on a slab in our DFT code, with a search for lower electronic states, 2 runs (64 to 70 atoms): 277 to 683 s each on 16 vCPUs (Intel Xeon).", "RPBE single point on a slab in our DFT code, with a search for lower electronic states, 2 runs (64 to 70 atoms): 124 to 503 s each on 16 vCPUs (AMD EPYC, Intel Xeon).", "searches for saddles and their ends with a learned potential, and not DFT (70 atoms): 20 s on one shared H100.", "rev-vdW-DF2 force constants of an adsorbate by finite differences in our DFT code (70 atoms): 1,160 s on 16 vCPUs (Intel Xeon)."]}